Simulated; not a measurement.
{"formula": "BaAg2SnF8", "space_group": "P2/m", "property": "phonon spectrum", "method": {"name": "harmonic phonons by finite displacements in r²SCAN", "program": "The DFT code for the forces and phonopy 4.13 for the interpolation, with our own scripts for the force constants and sums", "known_error": "In our tests of r²SCAN on insulators without moments, the highest optical frequency at Γ, without any longitudinal shift, was typically 1.3% from the measured one (91 crystals) and the entropy at 298 K 1.2% (62), with nine in ten within about 6 and 4%, but one soft polar mode was 30% too low."}, "notes": ["The force constants are from frozen waves at 8 distinct wavevectors, on a superlattice that is at least 8 Å across.", "The LO–TO splitting is from Born charges and ε∞ found by perturbation theory with r²SCAN.", "The optical frequencies at Γ are without the shift of the longitudinal modes.", "The sums over the modes are given whether or not the crystal survives to each temperature, and leave out anharmonicity and thermal expansion.", "An instability between the calculated wavevectors could be missed, as could a weak one to a uniform strain.", "The Debye temperature is that of a Debye spectrum with the same mean frequency, and can lie far from the usual one, which rests on the sound waves.", "The dispersion's lines are in the reciprocal axes of the conventional cell, and run from Γ up to the wave that doubles the primitive cell. A point with * is interpolated, which is least sure for the lowest branches, and can make a real mode imaginary. At ζ = 0 the longitudinal modes have their shift for that direction. On a superlattice under 10 Å across, a low mode with * can be off by half or more, as one was in our test of HfVGe. Here the interpolation may well make the lowest modes too soft.", "Wavevectors q are in the reciprocal axes of the conventional cell.", "The values leave out spin–orbit coupling.", "The remaining notes are on the crystal's structure and ground state.", "r²SCAN puts Cu's and Ag's filled d levels too high, so such a compound's gap is typically 1 to 2 eV too narrow, and can close."], "caution": "Some of these results are doubtful; see the notes after them.", "values": {"has_imaginary_modes": false, "highest_frequency_cm-1": 581, "optical_frequencies_at_gamma_cm-1": [42, 45, 57, 67, 75, 84, 94, 100, 104, 123, 127, 142, 159, 162, 167, 192, 198, 201, 222, 238, 241, 248, 258, 274, 287, 290, 333, 439, 457, 492, 540, 547, 553], "highest_longitudinal_frequency_at_gamma_cm-1": 580, "frequencies_at_zone_boundary_cm-1": {"q = (1/2, 1/2, 1/2)": [16, 42, 60, 60, 75, 76, 80, 84, 88, 94, 101, 111, 118, 127, 138, 165, 170, 194, 196, 205, 215, 236, 245, 252, 253, 267, 273, 275, 282, 316, 446, 476, 505, 531, 545, 554], "q = (0, 0, 1/2)": [18, 34, 44, 44, 49, 56, 68, 70, 79, 81, 106, 118, 129, 131, 147, 154, 186, 188, 193, 211, 225, 235, 240, 251, 262, 267, 269, 281, 303, 305, 449, 454, 501, 528, 551, 580], "q = (0, 1/2, 1/2)": [21, 44, 45, 48, 48, 60, 72, 76, 82, 97, 114, 116, 123, 130, 142, 162, 184, 188, 192, 211, 226, 232, 243, 251, 255, 261, 283, 288, 288, 310, 447, 458, 499, 535, 552, 575], "q = (0, 1/2, 0)": [23, 24, 38, 39, 55, 56, 68, 84, 89, 93, 111, 114, 121, 123, 135, 154, 168, 173, 186, 198, 200, 223, 237, 248, 256, 271, 274, 303, 323, 334, 438, 457, 492, 547, 554, 573], "q = (1/2, 0, 1/2)": [24, 24, 58, 59, 64, 74, 75, 80, 82, 96, 99, 109, 122, 129, 157, 168, 172, 180, 198, 212, 217, 230, 234, 247, 251, 273, 278, 283, 292, 304, 447, 478, 505, 527, 545, 554], "q = (1/2, 0, 0)": [36, 43, 45, 57, 58, 64, 73, 77, 82, 89, 100, 102, 110, 135, 152, 158, 162, 168, 184, 195, 205, 226, 248, 251, 253, 276, 281, 294, 304, 316, 443, 460, 505, 532, 554, 562], "q = (1/2, 1/2, 0)": [42, 47, 49, 50, 57, 64, 66, 78, 100, 102, 102, 103, 115, 132, 139, 156, 157, 168, 184, 194, 210, 223, 226, 251, 268, 272, 287, 289, 309, 315, 443, 458, 505, 537, 554, 561]}, "dispersion_cm-1": {"(ζ, 0, 0)": {"ζ = 0": [0, 0, 0, 42, 52, 65, 67, 81, 84, 94, 101, 105, 123, 132, 142, 159, 162, 167, 192, 198, 215, 238, 241, 243, 258, 274, 287, 290, 296, 333, 439, 457, 506, 540, 553, 563], "ζ = 1/4*": [18, 27, 41, 48, 61, 67, 76, 80, 81, 94, 96, 101, 120, 134, 151, 161, 164, 165, 172, 187, 216, 229, 244, 246, 265, 272, 279, 293, 306, 325, 442, 458, 506, 536, 553, 564], "ζ = 1/2": [36, 43, 45, 57, 58, 64, 73, 77, 82, 89, 100, 102, 110, 135, 152, 158, 162, 168, 184, 195, 205, 226, 248, 251, 253, 276, 281, 294, 304, 316, 443, 460, 505, 532, 554, 562]}, "(0, ζ, 0)": {"ζ = 0": [0, 0, 0, 42, 45, 57, 67, 75, 84, 94, 101, 104, 123, 127, 158, 159, 162, 171, 192, 198, 201, 222, 238, 248, 249, 274, 287, 290, 327, 333, 439, 457, 492, 547, 553, 573], "ζ = 1/4*": [12, 18, 34, 46, 49, 57, 61, 80, 86, 95, 101, 114, 119, 126, 150, 155, 168, 169, 189, 198, 200, 223, 237, 248, 252, 274, 277, 299, 325, 334, 438, 457, 492, 547, 554, 573], "ζ = 1/2": [23, 24, 38, 39, 55, 56, 68, 84, 89, 93, 111, 114, 121, 123, 135, 154, 168, 173, 186, 198, 200, 223, 237, 248, 256, 271, 274, 303, 323, 334, 438, 457, 492, 547, 554, 573]}, "(0, 0, ζ)": {"ζ = 0": [0, 0, 0, 42, 48, 58, 67, 77, 84, 94, 101, 104, 123, 128, 142, 159, 167, 191, 192, 198, 201, 231, 238, 241, 258, 274, 287, 290, 291, 333, 439, 457, 498, 540, 553, 575], "ζ = 1/4*": [16, 20, 43, 45, 49, 55, 63, 73, 76, 91, 106, 113, 120, 139, 139, 158, 174, 192, 194, 206, 212, 231, 238, 239, 261, 272, 281, 285, 293, 324, 447, 453, 500, 534, 552, 578], "ζ = 1/2": [18, 34, 44, 44, 49, 56, 68, 70, 79, 81, 106, 118, 129, 131, 147, 154, 186, 188, 193, 211, 225, 235, 240, 251, 262, 267, 269, 281, 303, 305, 449, 454, 501, 528, 551, 580]}}, "density_of_states": {"bin_width_cm-1": 40, "percent_of_modes": [5, 16, 13, 8, 11, 9, 11, 8, 1, 0, 0, 5, 3, 7, 2]}, "mean_frequency_cm-1": 217, "mean_frequency_by_element_cm-1": {"Ag": 79, "Ba": 97, "Sn": 211, "F": 268}, "debye_temperature_of_the_mean_frequency_K": 417, "widest_gap_cm-1": 104, "branch_groups": [{"branches": 30, "range_cm-1": [0, 334], "kinetic_energy_percent": {"F": 62, "Ag": 20}}, {"branches": 2, "range_cm-1": [438, 478], "kinetic_energy_percent": {"F": 100}}, {"branches": 4, "range_cm-1": [492, 581], "kinetic_energy_percent": {"F": 85, "Sn": 15}}], "zero_point_energy_meV_per_atom": 40.4, "vibrational_free_energy_meV_per_atom": {"50 K": 39, "100 K": 35, "200 K": 16, "298 K": -13, "600 K": -143, "1000 K": -372}, "vibrational_entropy_J_per_K_mol_atoms": {"50 K": 5.0, "100 K": 12.3, "200 K": 24.0, "298 K": 32.4, "600 K": 48.7, "1000 K": 61.2}, "isochoric_heat_capacity_J_per_K_mol_atoms": {"50 K": 7.5, "100 K": 13.7, "200 K": 19.7, "298 K": 22.1, "600 K": 24.1, "1000 K": 24.6}, "isochoric_specific_heat_at_298_K_J_per_g_K": 0.425, "mean_on_site_force_constant_N_per_m": {"Ag": 53, "Ba": 99, "Sn": 538, "F": 105}, "rms_displacement_along_one_axis_at_298_K_Å": null, "rms_displacement_along_one_axis_at_0_K_Å": null, "rms_displacement_by_axis_at_298_K_Å": null}, "structure": {"cell": {"a": 4.48, "b": 7.812, "c": 5.542, "beta": 97.31}, "sites": [["Ag", "2i", 0, 0.2487, 0], ["Ba", "1g", 0.5, 0, 0.5], ["Sn", "1h", 0.5, 0.5, 0.5], ["F", "2m", 0.0308, 0, 0.7558], ["F", "2n", 0.1166, 0.5, 0.2816], ["F", "4o", 0.3897, 0.3091, 0.7092]], "relaxed_in": "r²SCAN", "starting_structure": "a calculated one from the Alexandria database"}, "ground_state": {"method": "r²SCAN", "program": "dft", "energy_above_hull_meV_per_atom": 73, "magnetic_order": "none"}, "notes_on_the_results": {"notes": ["No mode is imaginary at the wavevectors that were calculated. Between them the interpolation dips to 4i cm⁻¹ in a few modes, which is probably its own error. Calculated directly at q = (1/8, 0, 0), where it gave 3i, the lowest mode is 12 cm⁻¹.", "The zone's boundary is listed only where a wave doubles the cell. The softest mode there has 62% of its kinetic energy on Ag, 26% on F and 12% on Ba.", "The displacements are unsettled and may be far off, and the sums at 50 to 200 K are less sure than the rest, since they rest on the longest waves, which the interpolation makes too soft."]}, "run_times": {"this_property": ["r²SCAN single point, 27 runs (12 atoms, 128 k-points): 26 to 34 s each on 4 vCPUs (AMD EPYC), summing to 14 min.", "r²SCAN single point, 89 runs: from 10 s (24 atoms, 64 k-points) to 96 s (96 atoms, 20 k-points) on 16 vCPUs (AMD EPYC), summing to 38 min.", "r²SCAN DFPT permittivity and Born charges with their ground state (12 atoms, 84 k-points, further k-points of its own for the field's response): 35 s on 16 vCPUs (AMD EPYC).", "phonopy, phonon spectrum and thermal properties from given force constants (12 atoms): 4 s on 4 vCPUs (AMD EPYC).", "phonopy, phonon density of states from given force constants (12 atoms): 3 s on 4 vCPUs (AMD EPYC).", "phonopy, phonon dispersion from given force constants (12 atoms): 2 s on 4 vCPUs (AMD EPYC).", "Together these used 11 vCPU-hours."]}}